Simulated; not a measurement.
{"formula": "Ir2InSi2", "space_group": "I4/mmm", "property": "electric field gradients and quadrupole couplings", "method": {"name": "r²SCAN", "program": "dft", "known_error": "These runs use's own PAW data, which differ from the ground state's."}, "notes": ["The gradients are for atoms at rest. Vzz is the tensor's principal value of largest size. A coupling is the size of eQVzz/h, for the isotope's tabulated quadrupole moment Q (Stone, IAEA, INDC(NDS)-0833, 2021).", "Spin–orbit coupling is left out, which can move the gradients at and beside Ir and In. In our tests it moved some heavy elements' by next to nothing, and Bi's in Bi₂Se₃ by over half."], "caution": "Some of these results are doubtful; see the notes after them.", "values": {"sites": {"Ir": {"Vzz_1e21_V_per_m2": -24.7, "asymmetry": 0.0, "Vzz_axis": "along c", "isotope": "191Ir", "quadrupole_coupling_size_MHz": 487, "highest_NQR_line_MHz": 243}, "In": {"Vzz_1e21_V_per_m2": 8.02, "asymmetry": 0.0, "isotope": "115In", "quadrupole_coupling_size_MHz": 150, "highest_NQR_line_MHz": 24.9}, "Si": {"Vzz_1e21_V_per_m2": -2.4, "asymmetry": 0.0}}}, "structure": {"cell": {"a": 3.685, "c": 11.765}, "sites": [["Ir", "4e", 0, 0, 0.3775], ["In", "2a", 0, 0, 0], ["Si", "4d", 0, 0.5, 0.25]], "relaxed_in": "r²SCAN", "starting_structure": "a calculated one from the Alexandria database"}, "ground_state": {"method": "r²SCAN", "program": "dft", "energy_above_hull_meV_per_atom": 40, "magnetic_order": "none"}, "notes_on_the_results": {"notes": ["By Löwdin's projections in the DFT code, Ir's d orbitals hold 8.14 electrons, and dxy + dx²−y² − (dxz + dyz)/2 − dz² is +0.10, with z along the axis of Vzz. These counts move charge from anions to cations, so they compare only between sites with like neighbours, and to about 0.03 electron. A positive imbalance makes Vzz more positive, but uneven p orbitals, which aren't counted, often outweigh it.", "The gradient at Ir is less sure than the known error says.", "At In and Si, a coarser mesh of k-points may change the gradient by up to a quarter, or by 0.04 × 10²¹ V/m² where it is small."]}, "run_times": {"this_property": ["r²SCAN single point with electric field gradients (5 atoms, 6,561 k-points): 59 s on 4 vCPUs (Intel Xeon).", "r²SCAN single point with electric field gradients on a coarser k-mesh as a check (5 atoms, 2,304 k-points): 19 s on 4 vCPUs (Intel Xeon).", "r²SCAN single point (5 atoms, 1,125 k-points): 11 s on 4 vCPUs (AMD EPYC).", "Together these used 5.9 vCPU-minutes."]}}